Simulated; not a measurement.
{"formula": "SnSe2", "space_group": "P-3m1", "property": "point defect", "of": {"defect": "Br on Se's site"}, "method": {"name": "r²SCAN+rVV10 supercell at one k-point, searched from several starting structures in PBEsol, corrected for its size, and set against HSE06's band edges", "program": "VASP 6.6.1, with our DFT code for the band edges and the permittivity, and pydefect 0.10.1 for the correction", "known_error": "Twenty donors' levels were 0.15 eV from measured ones on average, but the seven deeper than 0.1 eV were 0.4 off and the worst 1.4; formation energies were 0.5 eV off for Schottky and Frenkel pairs, nearly all in halides, and a like calculation of neutral oxygen vacancies was 0.8 eV off."}, "notes": ["Charges from +1 to −1 were calculated, in a supercell of 54 atoms whose images lie 11.5 Å apart. There, at one mean-value k-point, away from Γ, VASP relaxed eight defect structures with PBEsol, and then, with r²SCAN+rVV10, the best at each charge that the defect held. A relaxation stops, often at its first step in the second functional, once it is predicted to gain under 4 meV more in the first or 8 meV in the second, and that gain is counted. One that runs out of steps may have up to 50 meV left. The size correction (after Kumagai and Oba) uses a static permittivity of 8 to 21 by axis.", "A DX centre isn't ruled out, since the search has missed that deep state of charge −1 in other such donors. Only the nearest neighbours are listed, so longer bonds may be left out."], "caution": "The crystal's structure or ground state is in some doubt; see the notes after the results.", "values": {"host_band_gap_eV": 1.3, "stable_charges": [1, 0], "transition_levels": [{"charges": "+1/0", "above_valence_band_eV": 1.28, "below_conduction_band_eV": 0.02, "kind": "shallow donor"}], "formation_energy_with_fermi_level_at_valence_band_top_eV": {"+1": -0.59, "0": 0.69}, "formation_energy_with_fermi_level_in_mid_gap_eV": 0.06, "growth_for_these_energies": {"favours_the_defect": "most", "chemical_potentials_from_elements_at_0_K_eV": {"Br": -1.08, "Se": -0.37}, "in_equilibrium_with": ["Br₂ gas at 1000 K and 1 bar", "solid SnSe from the Materials Project"]}}, "structure": {"cell": {"a": 3.825, "c": 6.232}, "sites": [["Sn", "1a", 0, 0, 0], ["Se", "2d", "1/3", "2/3", 0.2529]], "relaxed_in": "r²SCAN+rVV10", "starting_structure": "a measured one from the Crystallography Open Database"}, "ground_state": {"method": "r²SCAN+rVV10", "program": "our DFT code", "energy_above_hull_meV_per_atom": 0, "magnetic_order": "none"}, "notes_on_the_results": {"notes": ["Aligned by the mean electrostatic potential, HSE06's valence-band top lies 0.24 eV below r²SCAN+rVV10's, and its conduction-band bottom 0.16 eV above r²SCAN+rVV10's, whose gap is 0.90 eV with the supercell's settings. These values leave out spin–orbit coupling, which narrows the ground state's gap by 0.03 eV. Unless it is said below, a deep level stays put while those edges move, so its depth changes by that edge's shift.", "The level (+1/0) is shallow: no deeper state of its electron was found by a search that began in PBEsol, and a hydrogen-like model with a calculated band mass of 0.34 free-electron masses binds it by roughly 0.02 eV.", "At a charge of +1, it has 3 Sn at 2.89 to 2.95 Å, where Se had 3 Sn at 2.71 Å.", "Br₂ is taken as no richer than at 1000 K and 1 bar, and all else is at 0 K. With the Fermi level less than 0.59 eV above the valence-band top its energy is below zero, so it would form until it had pushed the Fermi level back.", "The remaining notes are on the crystal's structure and ground state.", "At its size, the gap in r²SCAN+rVV10 is typically 20 to 40% too narrow, by our tests, and can be under half the real one."]}, "run_times": {"this_property": ["Our DFT code, r²SCAN single point, 2 runs (3 atoms): 4 s (144 k-points) and 5 s (576 k-points) on 4 vCPUs (AMD EPYC).", "Our DFT code, r²SCAN single point with band energies, 4 runs (3 atoms): from 4 s (320 k-points, bands at 36 k-points) to 6 s (320 k-points, bands at 192 k-points) on 4 vCPUs (AMD EPYC), summing to 19 s.", "Our DFT code, HSE06 single point with band energies (3 atoms, 240 k-points, bands at 5 k-points): 42 s on 16 vCPUs (AMD EPYC).", "Our DFT code, r²SCAN DFPT Γ-point phonons, permittivity and Born charges with their ground state (3 atoms, 320 k-points, 320-point k-mesh for the density and further k-points of its own for the field's response): 48 s on 4 vCPUs (AMD EPYC).", "pydefect, finite-size charge corrections, 7 runs: 2 to 3 s each on 4 vCPUs (AMD EPYC), summing to 16 s.", "Its runs, timed or not, include those on the perfect crystal, and any on an element, but not those behind its hull of competing phases."]}}